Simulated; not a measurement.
{"defect": "Ga in place of Si", "place": "3.8 Å into the amorphous SiO₂ from interface 2, the N face, (000-1), of GaN under SiO₂", "stack": "SiO₂ on the polar faces of GaN", "series": ["Ga on the Si site of amorphous SiO₂ in a stack of SiO₂ on the polar faces of GaN, by its depth at interface 2, the N face, (000-1), of GaN under SiO₂"], "model": "The clean cell has 266 atoms and is 11.5 × 11.5 Å in the plane. It repeats 12 Å of GaN and 13 Å of amorphous SiO₂, with no vacuum. In the plane the GaN has r²SCAN's lattice constant (a = 3.184 Å). The film is one small, fully bonded network of about 2.3 g/cm³, which stands in for the glass. Interface 1 has 12 Ga–O bonds to the film. Interface 2 has seven N–Si and four N–Ga bonds to the film, with four Ga atoms in the film beside it. Both faces' bonding was chosen by counting electrons, to fill every bond and to offset the crystal's polarisation. The cell has one threefold Ga atom and three threefold O atoms. The cell is one of 48 networks that were annealed by switching bonds under a model of springs, with six H atoms on chosen sorts of site. The learned potential PET-MAD relaxed the lowest, and r²SCAN chose among eight for a low energy, a clean gap, a small field in the channel and a usual density. The cell was aged until 47 anneals and pushes with PET-MAD proposed nothing that r²SCAN put 0.01 eV lower. r²SCAN then relaxed its atoms and its period. A real interface has many local structures, and this is only one.", "method": "Plane-wave PAW DFT in our DFT code, with waves that fade out about a cutoff of 510 eV and end at 561, the one k-point (¼, ¼, ¼) and 0.01 eV of Gaussian smearing. The meta-GGA r²SCAN and the screened hybrid HSE06 each relaxed all the atoms, at a fixed lattice. The learned potential PET-MAD, which knows no charge, relaxed 48 starts near this site and proposed 17 forms. Rough neutral single points, and then the relaxed states' orbitals, suggested which charges could be stable with the Fermi level between about -1.0 and 4.8 eV on HSE06's scale below. No charge past ±4 was tried, nor past ±2 in a cell that differs from the clean one only by an O atom or an added H. r²SCAN relaxed the likeliest forms, and some that were built by rule, with the charge 0 or −1. In each charge that it held, it also relaxed any new form among the lowest two that another learned potential found from those forms and 32 or more distortions. That search had two rounds, whose starts and forms are counted together, repeats included. The second had more and other distortions, and handed up to twice as many forms to r²SCAN. HSE06 relaxed the lowest of them and further starts, with the charge 0 or −1. Each charge's lowest state was then solved again, in every functional, with a free spin and a search for lower electronic states. A charge counts only if it stays at the defect. Its periodic images are removed by this study's own solution of Komsa and Pasquarello's model, with a Gaussian charge and a fitted dipole between layers of calculated permittivity, lined up at the far atoms. As a check, HSE06 relaxed each state again in a cell of twice the area, without that search. A layer's band edges are calculated apart, in the same functional on a k-mesh, and lined up by the potential at its inner atoms. They are the bulk material's, and lack a thin layer's confinement, though a monolayer's are those of the lone sheet. A crystal's have r²SCAN's shift from spin–orbit coupling, which nothing else has, and a glass's lie in the tails of its bands. No energy has vibrations or temperature.", "known_errors": "Against 10 measured levels of dangling bonds at Si and SiC under SiO₂, HSE06 was 0.58 eV off on average (28% of the gap). That failed our check, as it did no better between like cases than predicting no change. On Si its +1/0 levels were on average 0.31 eV too low (28%), and its 0/−1 levels 0.13 eV too high (12%). On SiC those of a C adatom over a second-layer C, which may not be the measured centre, were 2.01 eV too high (62%). On the hollow site, which was tried afterwards, its +1/0 level was 0.43 eV too low (13%), and its 0/−1 level 0.92 eV too high (28%). Against 46 measured levels of main-group defects in bulk crystals, placed in the middle of such stacks' channels, HSE06 gave a value for 43, and was 0.13 eV off on average (7% of the gap). That missed our marks, but beat predicting no change between like cases. Against 24 measured levels of transition metals placed likewise, HSE06 was 0.18 eV off on average (13% of the gap). That passed our check. Against 9 measured levels in insulators, which are less surely assigned, HSE06 gave a value for 7, and was 0.54 eV off on average (8% of the insulator's calculated gap), mostly too low. That missed our marks, but beat predicting no change between like cases. Against 36 measured valence offsets at insulators, HSE06 was 0.73 eV off on average (36% of their size), mostly too low. That missed our marks, but beat predicting no change between like cases. HSE06's isotropic hyperfine couplings were a median of 22% from 9 measured ones. That missed our marks, but beat predicting no change between like cases. This stack's HSE06 barrier for holes from GaN into amorphous SiO₂, at its (0001) face, is 1.16 eV (53%) under the median of 4 laboratories' measurements, which span 1.4 eV. This stack's HSE06 barrier for holes from GaN into amorphous SiO₂, at its (000-1) face, is 1.60 eV (60%) under the median of 2 laboratories' measurements, which span 1.1 eV. This stack's HSE06 barrier for electrons from GaN into amorphous SiO₂, at its (0001) face, is 0.31 eV (11%) over one laboratory's measurement. This stack's HSE06 barrier for electrons from GaN into amorphous SiO₂, at its (000-1) face, is 1.10 eV (52%) over one laboratory's measurement. A 4×4 k-mesh moved r²SCAN's formation energies of seven defects by up to 0.03 eV (about 1%) in a stack on Si that is 12 Å wide, and a Si vacancy's by 0.18 eV (about 5%) in one of 11 Å. The search for forms had one round unless the method says two, and it can miss a lower one, above all in a glass. After one round, a harder search put some charge over 0.1 eV lower in r²SCAN in 18 of 70 random defects, by 0.55 eV on average (19% of those formation energies) and up to 1.3. After two, a third round did so in 8 of 50 others, by 0.47 eV on average (23% of those formation energies) and up to 1.0. A state with fewer than two unpaired electrons had our DFT code's light search for lower electronic states, and its standard one lowered none of 180 such states. In 139 defects, VASP's r²SCAN levels on the same structures differed by 0.02 eV on average (0.8% of the first layer's HSE06 gap).", "notes": ["None of the other charges that were tried gave HSE06 a deep level in that range. This cell can't show a shallow level.", "The defect may have further levels in its own layer's wider gap, since a charge whose orbital lies in the bands of GaN can't be kept on it here."], "conventions": "Edges, levels and orbitals count from each functional's own valence edge of GaN, where that layer comes nearest to the defect. A formation energy has the Fermi level there, and exchanges atoms with α-Ga and Si. A solid element has its r²SCAN structure, a dense k-mesh, and no spin unless it's Cr, Mn, Fe, Co or Ni. A hybrid's energy for a metal is a doubtful zero, as the program often warned there of an unstable state, and its search lowered Co and Ni by 0.1 to 0.3 eV an atom. Atoms keep their numbers in the clean stack. The near atoms' places count from the defect's centre, with z across the layers. Each is at its periodic image nearest that, so a bond may cross the cell's edge. An IAO charge is an atom's charge in our DFT code's intrinsic atomic orbitals.", "the_site_in_the_clean_stack_in_HSE06": {"atoms": [{"atom": "Si188", "bonds_angstrom": ["O 1.615", "O 1.620", "O 1.621", "O 1.643"], "bond_angles_degrees": [103.9, 105.3, 110.2, 112.3, 112.4, 112.6], "iao_charge": 1.85}]}, "band_edges_eV": {"HSE06": {"GaN": {"valence": 0.0, "conduction": 3.21}, "amorphous SiO₂": {"valence": -1.04, "conduction": 6.44}}, "HISS": {"GaN": {"valence": 0.0, "conduction": 4.06}, "amorphous SiO₂": {"valence": -1.29, "conduction": 7.25}}, "TASK": {"GaN": {"valence": 0.0, "conduction": 3.11}, "amorphous SiO₂": {"valence": -0.88, "conduction": 7.62}}, "r²SCAN": {"GaN": {"valence": 0.0, "conduction": 2.36}, "amorphous SiO₂": {"valence": -0.75, "conduction": 5.61}}, "G₀W₀ from HSE06, in the bulk crystal, on HSE06's scale, with no like correction to the defect's levels": {"known_error": "G₀W₀'s edges aren't shown to be better than the hybrids'. It has no vertex terms or vibrations, its gap of Si is 1.41 eV, or 26% over the 1.12 measured at room temperature, and a start from r²SCAN made seven crystals' gaps 6 to 15% narrower.", "GaN": {"valence": -0.8, "conduction": 3.11}}}, "lowest held charges as the Fermi level rises through the gap of GaN": {"HSE06": ["−1"], "HISS": ["−1"], "TASK": ["−1"], "r²SCAN": ["−1"]}, "charge_states": [{"charge": "−1", "formation_energy_eV": {"HSE06": 5.93, "HISS": 6.42, "r²SCAN": 5.31}, "in_HSE06": {"net_spin_moment_mu_B": 0, "atoms": [{"atom": "Ga267", "bonds_angstrom": {"O237": 1.77, "O257": 1.779, "O253": 1.814, "O240": 2.101}, "bond_angles_degrees": [99.4, 102.7, 107.8, 109.2, 112.3, 122.4], "iao_charge": 1.24}, {"atom": "N14", "bonds_angstrom": {"Ga19": 1.828, "Ga30": 1.834, "Ga27": 1.837}, "bond_angles_degrees": [117.1, 118.0, 119.0], "iao_charge": -0.94, "iao_charge_in_the_clean_stack": -0.94}, {"atom": "Si208", "bonds_angstrom": {"O159": 1.583, "O166": 1.59, "O255": 1.594, "O240": 1.731}, "bond_angles_degrees": [99.1, 101.3, 111.0, 112.7, 112.8, 119.2], "iao_charge": 1.78, "iao_charge_in_the_clean_stack": 1.72}], "new_bonds_angstrom": {"Si208–O240": 1.73, "O237–Ga267": 1.77, "O240–Ga267": 2.1, "O253–Ga267": 1.81, "O257–Ga267": 1.78}, "broken_bonds_angstrom": {"N14–Si208": 3.14}, "largest_move_of_a_host_atom_angstrom": {"within 5 Å": 1.07, "beyond": 0.32}, "included_correction_for_periodic_images_eV": 0.03, "near_atoms_angstrom": {"Ga267": [0.0, 0.0, 0.0], "O237": [1.61, 0.11, -0.72], "O257": [-1.38, -0.74, -0.85], "O253": [0.04, -0.62, 1.71], "O240": [-0.68, 1.96, 0.36], "O221": [-0.47, 1.89, -2.18], "Si192": [-1.14, -0.32, 2.74], "Si187": [-0.41, 2.93, -0.94], "Si177": [-1.72, -1.36, -2.26], "O255": [-1.26, 1.28, 2.73], "Si199": [2.81, 0.02, -1.78], "Si208": [-0.99, 2.63, 1.92], "O239": [-0.71, -0.88, -3.45], "O164": [2.89, 0.3, 2.19], "O251": [-2.69, -0.78, 2.39], "Ga161": [2.47, -1.44, 2.59], "O163": [1.37, -2.84, 2.24], "O166": [0.43, 3.27, 2.27], "O159": [-2.15, 3.69, 2.09], "Ga27": [-2.07, 0.87, 5.21], "N14": [-1.62, 2.64, 4.99], "Ga30": [0.11, 3.15, 5.28], "Ga19": [-2.94, 3.87, 5.28]}}, "change of HSE06's formation energy in a cell of twice the area, eV": 0.08, "higher_forms_without_the_electronic_search": {"r²SCAN": [{"eV_higher": 0.04, "net_spin_moment_mu_B": 0, "new_bonds_angstrom": {"O237–Ga267": 1.79, "O240–Ga267": 1.82, "O253–Ga267": 1.89, "O257–Ga267": 1.81}}, {"eV_higher": 1.79, "net_spin_moment_mu_B": 0, "new_bonds_angstrom": {"Ga161–O253": 1.98, "O166–Si187": 1.79, "O221–Ga267": 1.82, "O237–Ga267": 1.8, "O240–Ga267": 1.81, "O257–Ga267": 1.82}, "broken_bonds_angstrom": {"Si187–O221": 3.09}}]}}], "to_add_to_HSE06's_formation_energies_eV": {"with Si from amorphous SiO₂ that is in equilibrium with the element O": -8.58}, "charges_tried_and_not_held": {"HSE06": {"0": "the charge or a change of bonds went elsewhere in the stack"}, "r²SCAN": {"0": "the charge or a change of bonds went elsewhere in the stack"}}, "agreement_of_the_functionals": {"formation_energies_of_one_sign": "1 of 1"}, "run_times": ["r²SCAN relaxation in our DFT code, 5 runs (266 atoms): 59 to 775 s each on 16 vCPUs (AMD EPYC, Intel Xeon).", "search of the defect's forms with the learned potential PET-MAD, 2 runs (266 atoms): 148 to 389 s each on 16 vCPUs (AMD EPYC).", "r²SCAN single point with a search for lower states in our DFT code, 2 runs (266 atoms): 172 to 203 s each on 16 vCPUs (AMD EPYC).", "r²SCAN rough single points on the proposed forms in our DFT code, 3 runs (266 atoms): 47 to 203 s each on 16 vCPUs (AMD EPYC, Intel Xeon, Intel Xeon 6975P-C).", "relaxations with a learned potential, and not DFT, 2 runs (266 atoms): 7 to 16 s each on one shared H100.", "r²SCAN relaxation in our DFT code, 5 runs (266 atoms): 12 to 13 s each on one H100.", "HSE06 relaxation in our DFT code (266 atoms): 371 s on 16 vCPUs (AMD EPYC).", "HSE06 single point with a search for lower states in our DFT code (266 atoms): 41 s on one H200.", "HSE06 relaxation in our DFT code, 4 runs (266 to 532 atoms): 16 to 50 s each on one H100.", "HSE06 single point with a search for lower states in our DFT code (266 atoms): 39 s on one H100.", "HISS single point with a search for lower states in our DFT code (266 atoms): 55 s on one H100.", "HISS single point with a search for lower states in our DFT code (266 atoms): 93 s on one H200.", "TASK single point with a search for lower states in our DFT code (266 atoms): 13 s on one H100.", "TASK single point with a search for lower states in our DFT code (266 atoms): 142 s on 16 vCPUs (AMD EPYC).", "HSE06 relaxation in our DFT code (532 atoms): 36 s on one H200."]}